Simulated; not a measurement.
{"material": "ZrSe₂ on Mo₀.₇₅W₀.₂₅Te₂", "family": "stacked monolayers of transition-metal dichalcogenides", "design": {"first": "Mo0.75W0.25Te2", "second": "ZrSe2"}, "what": "The band offsets of one monolayer on another. The barrier for an electron is the second sheet's conduction edge less the first's, and for a hole the first's valence edge less the second's. Where a sheet's two faces are of different elements, the one named last faces the other sheet. A polar sheet's free structure may be given either way up. No sheet's stability was tested. Structures are Cartesian, in Å.", "method": "Each free sheet is relaxed in r²SCAN+rVV10 within its structure type, after a rough relaxation in PBEsol. Its band edges against the vacuum are HSE06's, with r²SCAN's shift by spin–orbit coupling. A slightly strained common cell, relaxed in r²SCAN+rVV10, adds the dipole that joining makes. It stands for a twisted or incommensurate stack, on which the spacing and binding depend. The sheets' mixing of states and screening of each other are left out, as are excitons, and an alloy is one ordered cell. All is in VASP, without spin polarisation.", "check_against_measurements": {"summary": "Five measured barriers for electrons, all between dichalcogenides of Mo, W or Pt, were missed by 0.07 eV on average, and the difference between two that share a sheet by 0.13 eV, against 0.29 for predicting no change. Three are differences of excitons' energies that neglect their binding, so are probably too small (Baranowski 2017, Catanzaro 2023, Zhao 2024), one is converted from a valence offset (Li 2021, with Goryca 2019's gaps), and the only one from tunnelling spectra was missed by 0.26 eV (Zhang 2025). No polar sheet, no sheet of Zr, Hf or Pd, and no gap or binding energy was checked.", "properties": {"barrier for electrons": {"bar": "missed, with only five measured junctions and four independent changes, where it asks for six of each (their error in a change was 0.13 eV, against 0.29 for predicting none)", "least_change_taken_as_resolved": "0.3 eV"}}, "failed": {"barrier for holes": "an error in a change of 1.12 eV, against a bar of 0.35 and 1.07 for predicting no change, mostly through three doubtful measurements among nine"}}, "warnings": ["The telluride alloy is in its prismatic form. Grown crystals with over about 8% of W are distorted semimetals instead (Rhodes et al., arXiv:1610.02480)."], "caution": "Some of these results are doubtful; see the notes after them.", "first": {"name": "Mo0.75W0.25Te2", "formula": "Mo3WTe8", "structure_type": "trigonal prisms, with the metals ordered in a 2×2 cell", "edges_against_the_facing_vacuum_eV": {"r2SCAN": {"valence": -4.986, "conduction": -3.826}, "HSE06": {"valence": -5.167, "conduction": -3.675}, "HSE06_with_spin_orbit_shift": {"valence": -5.002, "conduction": -3.675}}, "edges_in_this_cell's_zone": ["K", "K"], "gap_eV": 1.328, "least_direct_gap_eV": 1.328, "vacuum_rise_from_far_to_facing_side_eV": 0.0, "before_relaxing": {"symbols": ["Te", "Mo", "Te", "Te", "Mo", "Te", "Te", "Mo", "Te", "Te", "W", "Te"], "cell": [[7.1788, 0.0, 0.0], [-3.5894, 6.217023, 0.0], [0.0, 0.0, 17.58497]], "positions": [[0.0, 2.072341, 7.0], [0.0, 0.0, 8.792485], [0.0, 2.072341, 10.58497], [-1.7947, 5.180853, 7.0], [-1.7947, 3.108512, 8.792485], [-1.7947, 5.180853, 10.58497], [3.5894, 2.072341, 7.0], [3.5894, 0.0, 8.792485], [3.5894, 2.072341, 10.58497], [1.7947, 5.180853, 7.0], [1.7947, 3.108512, 8.792485], [1.7947, 5.180853, 10.58497]]}, "relaxed": {"symbols": ["Te", "Mo", "Te", "Te", "Mo", "Te", "Te", "Mo", "Te", "Te", "W", "Te"], "cell": [[7.085791, 0.0, 0.0], [-3.542896, 6.136475, 0.0], [0.0, 0.0, 17.594649]], "positions": [[-0.000804, 2.045028, 7.001864], [-3.540286, 6.134969, 8.797324], [-0.000804, 2.045028, 10.592785], [-1.771448, 5.113729, 7.0], [-1.771448, 3.071251, 8.797324], [-1.771448, 5.113729, 10.594649], [3.543699, 2.045028, 7.001864], [-0.00261, 6.134969, 8.797324], [3.543699, 2.045028, 10.592785], [1.771448, 5.114657, 7.001864], [1.771448, 3.068238, 8.797324], [1.771448, 5.114657, 10.592785]]}}, "second": {"name": "ZrSe2", "formula": "ZrSe2", "structure_type": "octahedra, like CdI₂", "edges_against_the_facing_vacuum_eV": {"r2SCAN": {"valence": -5.984, "conduction": -5.126}, "HSE06": {"valence": -6.212, "conduction": -4.981}, "HSE06_with_spin_orbit_shift": {"valence": -6.053, "conduction": -4.978}}, "edges_in_this_cell's_zone": ["Γ", "M"], "gap_eV": 1.075, "least_direct_gap_eV": 1.757, "vacuum_rise_from_far_to_facing_side_eV": -0.0, "before_relaxing": {"symbols": ["Se", "Zr", "Se"], "cell": [[3.8896, 0.0, 0.0], [-1.9448, 3.368492, 0.0], [0.0, 0.0, 17.069465]], "positions": [[0.0, 2.245662, 7.0], [0.0, 0.0, 8.534733], [1.9448, 1.122831, 10.069465]]}, "relaxed": {"symbols": ["Se", "Zr", "Se"], "cell": [[3.796468, 0.0, 0.0], [-1.898234, 3.287837, 0.0], [0.0, 0.0, 17.132523]], "positions": [[-0.0, 2.191892, 7.0], [-0.0, 0.0, 8.566262], [1.898234, 1.095946, 10.132523]]}}, "alignment": "type II, with electrons in ZrSe₂ and holes in Mo₀.₇₅W₀.₂₅Te₂, 0.23 eV apart", "barriers_from_first_into_second_eV": {"electron": -1.097, "hole": 0.844}, "stack": {"principal_strains": [[-0.0169, -0.0169], [0.0178, 0.0178]], "spacing_A": 3.624, "rigid_binding_meV_per_A2": 15.73, "rise_of_second_sheet_by_the_dipole_eV": 0.206, "before_relaxing": {"symbols": ["Te", "Mo", "Te", "Te", "Mo", "Te", "Te", "Mo", "Te", "Te", "W", "Te", "Te", "Mo", "Te", "Te", "Mo", "Te", "Te", "Mo", "Te", "Te", "W", "Te", "Te", "Mo", "Te", "Te", "Mo", "Te", "Te", "Mo", "Te", "Te", "W", "Te", "Te", "Mo", "Te", "Te", "Mo", "Te", "Te", "Mo", "Te", "Te", "W", "Te", "Se", "Zr", "Se", "Se", "Zr", "Se", "Se", "Zr", "Se", "Se", "Zr", "Se", "Se", "Zr", "Se", "Se", "Zr", "Se", "Se", "Zr", "Se", "Se", "Zr", "Se", "Se", "Zr", "Se", "Se", "Zr", "Se", "Se", "Zr", "Se", "Se", "Zr", "Se", "Se", "Zr", "Se"], "cell": [[13.932066, 0.0, 0.0], [-6.966034, 12.065522, 0.0], [0.0, 0.0, 24.156172]], "positions": [[-0.00079, 2.010465, 7.001864], [-3.480451, 6.03128, 8.797324], [-0.00079, 2.010465, 10.592785], [-1.741509, 5.027301, 7.0], [-1.741509, 3.019343, 8.797324], [-1.741509, 5.027301, 10.594649], [3.483806, 2.010465, 7.001864], [-0.002566, 6.03128, 8.797324], [3.483806, 2.010465, 10.592785], [1.741508, 5.028213, 7.001864], [1.741508, 3.016381, 8.797324], [1.741508, 5.028213, 10.592785], [-3.483808, 8.043226, 7.001864], [-6.963468, 12.064041, 8.797324], [-3.483808, 8.043226, 10.592785], [-5.224526, 11.060062, 7.0], [-5.224526, 9.052104, 8.797324], [-5.224526, 11.060062, 10.594649], [0.000789, 8.043226, 7.001864], [-3.485583, 12.064041, 8.797324], [0.000789, 8.043226, 10.592785], [-1.741509, 11.060974, 7.001864], [-1.741509, 9.049142, 8.797324], [-1.741509, 11.060974, 10.592785], [6.965243, 2.010465, 7.001864], [3.485582, 6.03128, 8.797324], [6.965243, 2.010465, 10.592785], [5.224524, 5.027301, 7.0], [5.224525, 3.019343, 8.797324], [5.224524, 5.027301, 10.594649], [10.449839, 2.010465, 7.001864], [6.963467, 6.03128, 8.797324], [10.449839, 2.010465, 10.592785], [8.707542, 5.028213, 7.001864], [8.707542, 3.016381, 8.797324], [8.707542, 5.028213, 10.592785], [3.482226, 8.043226, 7.001864], [0.002565, 12.064041, 8.797324], [3.482226, 8.043226, 10.592785], [1.741507, 11.060062, 7.0], [1.741507, 9.052104, 8.797324], [1.741507, 11.060062, 10.594649], [6.966822, 8.043226, 7.001864], [3.48045, 12.064041, 8.797324], [6.966822, 8.043226, 10.592785], [5.224524, 11.060974, 7.001864], [5.224524, 9.049142, 8.797324], [5.224524, 11.060974, 10.592785], [7.811881, 6.357447, 17.156172], [8.34773, 8.523054, 15.58991], [6.204335, 7.904309, 14.023649], [8.883579, 2.644978, 17.156172], [9.419427, 4.810585, 15.58991], [7.276033, 4.19184, 14.023649], [2.989242, 10.998032, 17.156172], [10.491125, 1.098117, 15.58991], [8.34773, 0.479372, 14.023649], [4.06094, 7.285564, 17.156172], [4.596789, 9.451171, 15.58991], [2.453394, 8.832426, 14.023649], [5.132638, 3.573095, 17.156172], [5.668486, 5.738702, 15.58991], [3.525092, 5.119957, 14.023649], [-0.761699, 11.926149, 17.156172], [6.740184, 2.026234, 15.58991], [4.596789, 1.407489, 14.023649], [0.309999, 8.213681, 17.156172], [0.845848, 10.379288, 15.58991], [-1.297547, 9.760543, 14.023649], [1.381697, 4.501212, 17.156172], [1.917545, 6.66682, 15.58991], [-0.225849, 6.048074, 14.023649], [2.453395, 0.788744, 17.156172], [2.989243, 2.954351, 15.58991], [0.845848, 2.335606, 14.023649], [-3.440942, 9.141798, 17.156172], [-2.905093, 11.307405, 15.58991], [-5.048488, 10.68866, 14.023649], [-2.369244, 5.429329, 17.156172], [-1.833395, 7.594937, 15.58991], [9.955276, 6.976192, 14.023649], [12.63452, 1.716861, 17.156172], [-0.761698, 3.882468, 15.58991], [11.026974, 3.263723, 14.023649], [6.740183, 10.069915, 17.156172], [0.31, 0.17, 15.58991], [5.132637, 11.616777, 14.023649]]}, "relaxed": {"symbols": ["Te", "Mo", "Te", "Te", "Mo", "Te", "Te", "Mo", "Te", "Te", "W", "Te", "Te", "Mo", "Te", "Te", "Mo", "Te", "Te", "Mo", "Te", "Te", "W", "Te", "Te", "Mo", "Te", "Te", "Mo", "Te", "Te", "Mo", "Te", "Te", "W", "Te", "Te", "Mo", "Te", "Te", "Mo", "Te", "Te", "Mo", "Te", "Te", "W", "Te", "Se", "Zr", "Se", "Se", "Zr", "Se", "Se", "Zr", "Se", "Se", "Zr", "Se", "Se", "Zr", "Se", "Se", "Zr", "Se", "Se", "Zr", "Se", "Se", "Zr", "Se", "Se", "Zr", "Se", "Se", "Zr", "Se", "Se", "Zr", "Se", "Se", "Zr", "Se", "Se", "Zr", "Se"], "cell": [[13.932066, 0.0, 0.0], [-6.966034, 12.065522, 0.0], [0.0, 0.0, 24.345875]], "positions": [[-0.003462, 2.010523, 7.003248], [-3.480127, 6.032639, 8.82433], [-0.008557, 2.008131, 10.637152], [-1.741649, 5.027848, 7.00347], [-1.745045, 3.020239, 8.822998], [-1.743398, 5.028187, 10.650582], [3.485297, 2.010524, 7.004181], [-0.003641, 6.031499, 8.826211], [3.480495, 2.011966, 10.64187], [1.740931, 5.030501, 7.005501], [1.739098, 3.017022, 8.82233], [1.738582, 5.028938, 10.648543], [-3.484165, 8.042413, 7.004223], [-6.965007, 12.064373, 8.817181], [-3.48252, 8.048122, 10.641566], [-5.224075, 11.06067, 7.0], [-5.222487, 9.053456, 8.818575], [-5.225823, 11.063506, 10.63192], [0.002773, 8.042048, 7.005816], [-3.484868, 12.066414, 8.820498], [0.003603, 8.043063, 10.649893], [-1.740711, 11.063353, 7.004408], [-1.739304, 9.051343, 8.823498], [-1.741953, 11.066726, 10.643688], [6.96355, 2.009603, 7.005156], [3.486024, 6.02852, 8.824783], [6.963036, 2.009757, 10.64762], [5.22449, 5.026891, 7.00292], [5.224615, 3.019544, 8.824614], [5.226149, 5.027043, 10.648589], [10.45061, 2.009602, 7.004364], [6.964544, 6.029622, 8.822869], [10.449339, 2.005861, 10.643308], [8.707961, 5.029948, 7.004887], [8.70666, 3.01648, 8.824314], [8.710154, 5.031472, 10.645887], [3.480042, 8.041009, 7.004431], [0.003794, 12.064823, 8.824773], [3.48455, 8.038033, 10.643588], [1.741031, 11.059391, 7.002865], [1.742739, 9.050594, 8.824834], [1.742954, 11.056129, 10.647523], [6.969104, 8.041375, 7.002697], [3.478968, 12.062674, 8.821425], [6.973615, 8.042953, 10.634583], [5.223743, 11.062277, 7.002292], [5.225346, 9.046094, 8.819163], [5.225181, 11.058059, 10.631673], [7.811074, 6.357012, 17.345067], [8.347115, 8.524161, 15.807401], [6.198938, 7.903918, 14.273273], [8.883546, 2.644629, 17.344807], [9.419932, 4.809678, 15.807699], [7.274861, 4.19089, 14.263362], [2.986536, 10.997517, 17.345606], [10.491455, 1.097638, 15.808402], [8.348802, 0.482144, 14.263909], [4.059347, 7.286889, 17.345075], [4.596673, 9.451564, 15.807904], [2.448386, 8.836906, 14.264797], [5.132823, 3.572937, 17.344575], [5.669158, 5.738745, 15.807127], [3.525304, 5.121673, 14.263068], [-0.761042, 11.925337, 17.345532], [6.740592, 2.025396, 15.806733], [4.601321, 1.404446, 14.267204], [0.309988, 8.213112, 17.344604], [0.846035, 10.37999, 15.807375], [-1.29883, 9.75556, 14.264619], [1.382947, 4.502964, 17.344403], [1.917848, 6.667468, 15.803791], [-0.224458, 6.048125, 14.26038], [2.453709, 0.789867, 17.344706], [2.989714, 2.954979, 15.807409], [0.851112, 2.338125, 14.270846], [-3.439689, 9.140078, 17.345875], [-2.904356, 11.306311, 15.80784], [-5.046892, 10.684784, 14.277419], [-2.367467, 5.428431, 17.345427], [-1.833545, 7.594228, 15.805192], [-3.979098, 6.970471, 14.267246], [12.634363, 1.717391, 17.34491], [-0.762544, 3.882547, 15.806275], [11.029026, 3.266858, 14.265179], [6.739665, 10.070161, 17.345065], [0.310588, 0.170513, 15.805131], [5.131845, 11.621155, 14.275845]]}}, "notes_on_the_results": {"warnings": ["Whatever its alignment is said to be, the junction has next to no gap, by HSE06's or r²SCAN's edges or at the k-points of the strained stack. Electrons can then cross between the sheets, which the stack's coarse k-mesh counts badly, so the dipole, the barriers and the type of alignment are unreliable."]}, "run_times": ["r²SCAN+rVV10 relaxation of a free sheet in VASP, on 5×5 k-points (12 atoms): 1,678 s on 16 vCPUs (AMD EPYC).", "r²SCAN and HSE06 bands of a free sheet in VASP, on 6×6 k-points (12 atoms): 240 s on 60 vCPUs (AMD EPYC).", "r²SCAN bands of a free sheet with spin–orbit coupling in VASP, on 6×6 k-points (12 atoms): 184 s on 60 vCPUs (Intel Xeon).", "r²SCAN+rVV10 relaxation of a free sheet in VASP, on 8×8 k-points (3 atoms): 303 s on 16 vCPUs (Intel Xeon).", "r²SCAN and HSE06 bands of a free sheet in VASP, on 12×12 k-points (3 atoms): 206 s on 16 vCPUs (AMD EPYC).", "r²SCAN bands of a free sheet with spin–orbit coupling in VASP, on 24×24 k-points (3 atoms): 168 s on 16 vCPUs (AMD EPYC).", "r²SCAN+rVV10 search for the stack's spacing in VASP, on 2×2 k-points (87 atoms): 8,527 s on 60 vCPUs (AMD EPYC).", "r²SCAN+rVV10 relaxation of the stack in VASP, on 2×2 k-points (87 atoms): 1,876 s on 60 vCPUs (Intel Xeon).", "r²SCAN+rVV10 energy and dipole of the stack in VASP, on 2×2 k-points (87 atoms): 1,144 s on 60 vCPUs (Intel Xeon).", "r²SCAN+rVV10 energy and dipole of the stack's lower sheet in VASP, on 2×2 k-points (48 atoms): 5,447 s on 60 vCPUs (AMD EPYC).", "r²SCAN+rVV10 energy and dipole of the stack's upper sheet in VASP, on 2×2 k-points (39 atoms): 400 s on 60 vCPUs (Intel Xeon)."]}